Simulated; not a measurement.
{"formula": "CaPdO3", "space_group": "R-3", "property": "Bader charges", "method": {"name": "r²SCAN, with Bader's analysis of the density", "program": "our DFT code", "known_error": "In our tests on over 100 crystals, our DFT code's and VASP's mean charges of an element differed by 0.01 e in the median, and by about 0.3 e at most, in perchlorates, where our DFT code's match a calculation with all the electrons."}, "notes": ["A Bader charge is not an oxidation state: in a salt it's usually smaller, and in an alloy it also counts how the atoms share the space.", "Our own script averages the atoms' charges, and gives any maximum of the density on a bond between two like atoms of a non-metal or metalloid to those atoms.", "The remaining notes are on the crystal's structure and ground state.", "In our tests on compounds of Rh, Ir, Pd, Pt or Au with oxygen or a halogen, the gap in r²SCAN was typically 30 to 50% narrower than HSE06's, which may itself be too wide."], "structure": {"cell": {"a": 5.376, "c": 15.023}, "sites": [["Ca", "6c", 0, 0, 0.1368], ["Pd", "6c", 0, 0, 0.3383], ["O", "18f", 0.0165, 0.3818, 0.9267]], "relaxed_in": "r²SCAN", "starting_structure": "a calculated one from the Open Quantum Materials Database"}, "values": {"mean_charges_e": {"Ca": 1.58, "Pd": 1.49, "O": -1.02}, "mean_basin_volumes_Å3": {"Ca": 11.7, "Pd": 11.4, "O": 13.2}}, "ground_state": {"method": "r²SCAN", "program": "our DFT code", "energy_above_hull_meV_per_atom": 70, "magnetic_order": "none"}, "notes_on_the_results": {"notes": ["The remaining notes are on the crystal's structure and ground state.", "The crystal lies 70 meV per atom above another structure of this formula, one built by analogy with a form of CaRhO₃, in space group P2_1/m."]}, "run_times": {"this_property": ["Our DFT code, r²SCAN single point with Bader charges (10 atoms, 7×7×7 k-mesh): 18 s on 4 vCPUs (Intel Xeon)."]}}